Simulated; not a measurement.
{"formula": "CsSeF6", "space_group": "R-3m", "property": "orbital make-up of the electronic states", "method": {"name": "r²SCAN, with Löwdin's projections of the states", "program": "our DFT code", "known_error": "In our tests on 61 crystals, our DFT code and VASP agreed within 0.05 eV on a centre and 1 point on a share nine times in ten, but another choice of orbitals often changes a share by 10 to 60% of itself, and typically moves a centre by 0.1 eV, or by 0.3 for an early metal's d and 0.7 for a metal's p."}, "notes": ["Our DFT code projects the states on free atoms' orbitals, made orthogonal by Löwdin's method, and our own script averages over energy, so counts and shares are approximate.", "A shell's centre is the mean energy of the middle 80% of its filled states, over all its element's atoms, and its marks are the means around their 10% and 90% points. Its count includes its share of the bonds, so a formally empty shell has one too.", "What a shell has below the lowest energy that is counted, as in the 2s bands of N, O and F, is left out, so its count can be short.", "Energies are from the valence-band top, and states are counted down to −12 eV, or −17 for Cs 5p. A shell may have gaps between its marks, so its centre is a mean and needn't be a level. Weight in a distant band can pull a mark far out, and the centre too.", "The shares of the highest filled and the lowest empty state are means over any states that are degenerate with them. Those within 0.3 eV can differ, since a flatter band nearby can outweigh that state.", "The rest of the states lies in shells that aren't named, such as most elements' outer s, or in no orbital, as between the atoms. Most metals' empty p shells aren't projected on, so their neighbours' counts and shares take in part of that weight.", "The empty d shell of Cs isn't projected on, so the other atoms' shares take in part of that weight.", "These states are calculated without spin–orbit coupling, which would split Cs 5p and Se 4p.", "The remaining notes are on the crystal's structure and ground state.", "r²SCAN can choose the wrong magnetic order, or give one to a crystal that really has none."], "caution": "The crystal's structure or ground state is in some doubt; see the notes after the results.", "structure": {"cell": {"a": 7.962, "c": 7.971}, "sites": [["Cs", "3a", 0, 0, 0], ["Se", "3b", 0, 0, 0.5], ["F", "18h", 0.1075, 0.8925, 0.6342]], "relaxed_in": "r²SCAN", "starting_structure": "a calculated one from the Alexandria database"}, "values": {"filled_shells": {"Cs 5p": {"electrons_per_atom": 6.0, "centre_eV": -6.25, "lower_mark_eV": -6.6, "upper_mark_eV": -4.9}, "Se 4p": {"electrons_per_atom": 1.4, "centre_eV": -7.84, "lower_mark_eV": -8.1, "upper_mark_eV": -7.3}, "F 2p": {"electrons_per_atom": 5.4, "centre_eV": -4.35, "lower_mark_eV": -7.2, "upper_mark_eV": -3.2}}, "shares_within_0.3_eV_of_the_valence_band_top_percent": {"F 2p": 66, "the rest": 34}, "shares_within_0.3_eV_of_the_conduction_band_bottom_percent": {"F 2p": 65, "the rest": 35}, "shares_of_the_highest_filled_state_percent": {"F 2p": 66, "the rest": 34}, "shares_of_the_lowest_empty_state_percent": {"F 2p": 63, "the rest": 36}}, "ground_state": {"method": "r²SCAN", "program": "our DFT code", "energy_above_hull_meV_per_atom": 31, "magnetic_order": "antiferromagnetic", "kind_of_order_is_decided_in_this_method": false}, "notes_on_the_results": {"notes": ["The highest energy at which Cs 5p holds most of the states is −5.98 eV, and the next band begins 0.65 eV above that.", "The remaining notes are on the crystal's structure and ground state.", "The magnetic order is undecided, since the lowest states are too close to rank with confidence.", "The gap depends on the order: in r²SCAN and on the same k-points, another state, with a net moment of 1.0 μB per formula unit, has a gap that is 0.25 eV narrower.", "Where a spin is spread over several atoms, as here, the gap in r²SCAN was typically about half of HSE06's in our tests."]}, "run_times": {"this_property": ["Our DFT code, r²SCAN single point with density of states (32 atoms, 5×5×5 k-mesh, 9×9×9 k-mesh for the density of states, spin-polarised): 56 s on 16 vCPUs (AMD EPYC)."]}}